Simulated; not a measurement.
{"formula": "GaAl4Sb5", "space_group": "Imm2", "property": "point defect", "of": {"defect": "Si on Ga's site"}, "method": {"name": "r²SCAN+rVV10 supercell at one k-point, searched from several starting structures in PBEsol, corrected for its size, and set against HSE06's band edges", "program": "VASP 6.6.1, with our DFT code for the band edges and the permittivity, and pydefect 0.10.1 for the correction", "known_error": "Twenty donors' levels were 0.15 eV from measured ones on average, but the seven deeper than 0.1 eV were 0.4 off and the worst 1.4; formation energies were 0.5 eV off for Schottky and Frenkel pairs, nearly all in halides, and a like calculation of neutral oxygen vacancies was 0.8 eV off."}, "notes": ["Charges from +1 to −3 were calculated, in a supercell of 50 atoms whose images lie 10.7 Å apart. There, at one mean-value k-point, away from Γ, VASP relaxed 18 defect structures with PBEsol, and then, with r²SCAN+rVV10, the best at each charge that the defect held. A relaxation stops, often at its first step in the second functional, once it is predicted to gain under 4 meV more in the first or 8 meV in the second, and that gain is counted. One that runs out of steps may have up to 50 meV left. The size correction (after Kumagai and Oba) uses a static permittivity of 12.2 to 12.3 by axis.", "The remaining notes are on the crystal's structure and ground state.", "The gap in r²SCAN+rVV10 is typically 20 to 30% too narrow, by our tests.", "With spin–orbit coupling a gap in r²SCAN+rVV10 is usually too narrow, so it needn't be nearer the real one than the gap without."], "caution": "Some of these results are doubtful; see the notes after them.", "values": {"host_band_gap_eV": 1.6, "stable_charges": [1, -1], "transition_levels": [{"charges": "+1/-1", "above_valence_band_eV": 1.38, "below_conduction_band_eV": 0.22}], "formation_energy_with_fermi_level_at_valence_band_top_eV": {"+1": 0.1, "0": 1.61, "-1": 2.85, "-2": 4.98}, "formation_energy_with_fermi_level_in_mid_gap_eV": 0.9, "growth_for_these_energies": {"favours_the_defect": "most", "chemical_potentials_from_elements_at_0_K_eV": {"Si": 0.0, "Ga": -0.41}, "in_equilibrium_with": ["elemental Sb", "elemental Si", "solid AlSb from the Materials Project"]}, "capture_of_a_carrier": {"charge_before": -1, "captures": "hole", "zero_phonon_line_eV": 1.24, "relaxation_energy_eV": 1.14, "mean_phonon_energy_meV": null, "huang_rhys_factor": null, "classical_barrier_to_nonradiative_capture_eV": null, "emission_peak_if_radiative_eV": null, "emission_width_at_300_K_eV": null}}, "structure": {"cell": {"a": 4.35, "b": 21.729, "c": 6.142}, "sites": [["Ga", "2a", 0, 0, 0], ["Al", "4d", 0, 0.1996, 0.0005], ["Al", "4d", 0, 0.4004, 0.0001], ["Sb", "2b", 0, 0.5, 0.7476], ["Sb", "4d", 0, 0.0994, 0.7503], ["Sb", "4d", 0, 0.2999, 0.7506]], "relaxed_in": "r²SCAN+rVV10", "starting_structure": "a calculated one from the Materials Project"}, "ground_state": {"method": "r²SCAN+rVV10", "program": "our DFT code", "energy_above_hull_meV_per_atom": 1, "magnetic_order": "none"}, "notes_on_the_results": {"notes": ["Aligned by the mean electrostatic potential, HSE06's valence-band top lies 0.19 eV below r²SCAN+rVV10's, and its conduction-band bottom 0.15 eV above r²SCAN+rVV10's, whose gap is 1.26 eV with the supercell's settings. These values leave out spin–orbit coupling, which narrows the ground state's gap by 0.22 eV. Unless it is said below, a deep level stays put while those edges move, so its depth changes by that edge's shift.", "The level (+1/−1) takes more than one electron at once (negative U), and there the charge 0 lies 0.13 eV higher.", "At a charge of +1, it has 4 Sb at 2.61 Å, where Ga had 4 Sb at 2.65 Å. At a charge of −1, it has 3 Sb at 2.64 Å and 3 Al at 3.03 to 3.15 Å, where Ga had 4 Sb at 2.65 Å (of which 1 Sb is now 4.05 Å away), and lies 1.7 Å off the site.", "These energies put the crystal 1 meV per atom above its competing phases of other formulas, which is within the functional's error, so it is taken as level with them, which narrows the chemical potentials' range or fixes them.", "At a charge of −1 the defect can capture a hole from the valence-band top, which frees 1.24 eV. The atoms then rearrange, by 9.8 amu^½ Å in mass-weighted distance, and give 1.14 eV to phonons, so the emission peaks at 0.10 eV. An atom moves by 1.5 Å or more, so that distance is too long if a like site lies nearer. By the forces that set off that motion, the phonons' mean energy is 11 meV, and so the Huang–Rhys factor is 106. That makes the band 0.26 eV wide at half its height in the cold, and 0.58 eV at 300 K. The two states' parabolas cross 0.00 eV up, which is the classical barrier to capture without light. Any error in HSE06's gap passes into these energies. This capture is at the level (0/−1), 1.24 eV above the valence-band top and 0.36 eV below the conduction-band bottom. That isn't among the levels above, since the state at a charge of 0 misses being stable by 0.13 eV where it comes nearest. In that state, with one unpaired electron and 55% of the atoms' spin on one Si and two Sb, it has 4 Sb at 2.64 to 2.67 Å, where Ga had 4 Sb at 2.65 Å. One pair of parabolas doesn't describe so long a move, so the phonons' energy, the Huang–Rhys factor and the barrier can't be trusted. By these energies so much of what the capture frees goes to phonons that it would hardly give light, so its peak and width are only for information. In our tests in GaN, this method's emission peaks were 0.15 to 0.9 eV too low.", "With the Fermi level at the valence-band top, the formation energy is 7.32 eV at a charge of −3. By these runs that charge is never stable, and in a larger cell the defect may not keep it.", "At a charge of −2, where it isn't stable, the last carriers may be the band's own, which only so small a cell holds near the defect. Only the nearest neighbours are listed, so longer bonds may be left out."]}, "run_times": {"this_property": ["Our DFT code, r²SCAN single point, 2 runs (10 atoms): 7 s (36 k-points) and 18 s (200 k-points) on 4 vCPUs (Intel Xeon).", "Our DFT code, r²SCAN single point with band energies, 4 runs (10 atoms): from 9 s (36 k-points, bands at 10 k-points) to 20 s (36 k-points, bands at 62 k-points) on 4 vCPUs, summing to 60 s.", "Our DFT code, HSE06 single point with band energies (10 atoms, 64 k-points, bands at 3 k-points): 2.0 min on 16 vCPUs (AMD EPYC).", "Our DFT code, r²SCAN DFPT Γ-point phonons, permittivity and Born charges with their ground state (10 atoms, 64 k-points, 432-point k-mesh for the density and further k-points of its own for the field's response): 2.0 min on 16 vCPUs (AMD EPYC).", "pydefect, finite-size charge corrections, 20 runs: 2 to 3 s each on 4 vCPUs (Intel Xeon), summing to 47 s.", "Its runs, timed or not, include those on the perfect crystal, and any on an element, but not those behind its hull of competing phases."]}}